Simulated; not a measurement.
{"formula": "Cs3Cd2Br7", "space_group": "I4/mmm", "property": "band gap", "method": {"name": "HSE06, without phonons or spin–orbit coupling, but for the values that name the coupling", "program": "dft", "known_error": "In our tests on 31 oxides and halides of Zn, Cd, Ga, In, Ge, Sn or Sb, HSE06's gap was nearly always narrower than the measured one, by 0.55 eV on average."}, "notes": ["The change that spin–orbit coupling makes to the gap is from HSE06 made self-consistent with it.", "Coordinates of k are in the reciprocal axes of the conventional cell."], "structure": {"cell": {"a": 5.503, "c": 28.408}, "sites": [["Cs", "2a", 0, 0, 0], ["Cs", "4e", 0, 0, 0.1801], ["Cd", "4e", 0, 0, 0.4014], ["Br", "2b", 0, 0, 0.5], ["Br", "4e", 0, 0, 0.306], ["Br", "8g", 0, 0.5, 0.0934]], "relaxed_in": "r²SCAN+rVV10", "starting_structure": "a calculated one from the Alexandria database"}, "values": {"band_gap_eV": 2.73, "gap_type": "indirect", "valence_top_at": "zone-boundary point k = (0.5, 0.5, 0.5)", "conduction_bottom_at": "Γ", "least_direct_gap_eV": 3.11, "least_direct_gap_at": "Γ", "band_gap_with_spin_orbit_eV": 2.63, "valence_top_with_spin_orbit_at": "zone-boundary point k = (0.5, 0.5, 0)", "least_direct_gap_with_spin_orbit_eV": 2.92}, "ground_state": {"method": "r²SCAN+rVV10", "program": "dft", "energy_above_hull_meV_per_atom": 7, "band_gap_eV": 2.19, "magnetic_order": "none"}, "run_times": {"this_property": ["HSE06 single point with band energies, 2 runs (12 atoms, bands at 6 k-points): 14 s (9 k-points) and 22 s (25 k-points) on 16 vCPUs (AMD EPYC).", "r²SCAN+SOC single point with band energies (12 atoms, 25 k-points, with a search for the band edges over many further k-points): 10 s on 16 vCPUs (AMD EPYC).", "HSE06+SOC single point with band energies (12 atoms, 9 k-points, bands at 2 k-points): 35 s on 16 vCPUs (AMD EPYC).", "r²SCAN single point, 2 runs (12 atoms): 7 s (25 k-points) and 15 s (100 k-points) on 4 vCPUs (AMD EPYC).", "r²SCAN single point with band energies, 3 runs (12 atoms, 25 k-points): from 7 s (bands at 10 k-points) to 14 s (bands at 30 k-points) on 4 vCPUs (AMD EPYC), summing to 34 s.", "Together these used 25 vCPU-minutes."]}}